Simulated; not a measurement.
{"formula": "MgSn(SO4)2", "space_group": "C2/m", "property": "Mössbauer parameters", "of": {"nucleus": "119Sn"}, "method": {"name": "r²SCAN", "program": "dft", "known_error": "In our tests its isomer shifts missed 27 measured ones by 0.12 mm/s on average, and its splittings were typically a quarter off, and too large for tin(II)."}, "notes": ["The parameters are for atoms at rest. Velocities are for the γ ray of 23.87 keV. The splitting has the sign of eQVzz, for the excited level's tabulated quadrupole moment Q of −132 mb (Stone, IAEA, INDC(NDS)-0833, 2021).", "The isomer shift is against CaSnO₃ or SnO₂, from the density at the nucleus by a straight line that is fitted to the measured shifts of 27 sites. How well it ranks similar crystals hasn't been tested.", "Spin–orbit coupling is left out, which can move the gradients at and beside Sn. In our tests it moved some heavy elements' by next to nothing, and Bi's in Bi₂Se₃ by over half.", "The remaining notes are on the crystal's structure and ground state.", "The gap in r²SCAN is typically 20 to 30% too narrow, by our tests."], "values": {"sites": {"Sn": {"isomer_shift_mm_per_s": 4.68, "quadrupole_splitting_mm_per_s": 0.56, "Vzz_1e21_V_per_m2": -6.72, "asymmetry": 0.12, "Vzz_axis": "at 38° to its shortest bond (to O)"}}}, "structure": {"cell": {"a": 8.174, "b": 5.226, "c": 7.344, "beta": 92.96}, "sites": [["Mg", "2a", 0, 0, 0], ["Sn", "2c", 0, 0, 0.5], ["S", "4i", 0.3643, 0, 0.223], ["O", "4i", 0.2382, 0, 0.0764], ["O", "4i", 0.2991, 0, 0.4071], ["O", "8j", 0.0307, 0.2678, 0.7925]], "relaxed_in": "r²SCAN", "starting_structure": "a calculated one from the Alexandria database"}, "ground_state": {"method": "r²SCAN", "program": "dft", "energy_above_hull_meV_per_atom": 51, "magnetic_order": "none"}, "notes_on_the_results": {"notes": ["By Löwdin's projections, Sn's valence shell holds 1.97 s and 0.91 p electrons, of which the p orbital along the axis of Vzz holds 0.35 electrons, and the two across it 0.28 each on average. These counts move charge from anions to cations, so they compare only between sites with like neighbours, and to about 0.03 electron. In our tests an imbalance of under 0.2 electron followed the gradient poorly. In a few test crystals an s electron was worth about +3.6 mm/s of shift, and a p electron −0.4."]}, "run_times": {"this_property": ["r²SCAN single point with electric field gradients (12 atoms, 256 k-points): 19 s on 4 vCPUs (AMD EPYC).", "r²SCAN single point (12 atoms, 256 k-points): 24 s on 4 vCPUs (AMD EPYC).", "Together these used 2.9 vCPU-minutes."]}}